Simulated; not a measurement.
{"formula": "LaIrGe", "space_group": "I4_1md", "property": "electron–phonon coupling and superconductivity", "method": {"name": "Harmonic phonons and their coupling to the electrons by linear response in PBEsol, with spin–orbit coupling, and then the isotropic Eliashberg equations, with an assumed μ* of 0.13, the conventional value (arXiv:cond-mat/9604124), which we take at the phonons' root mean square energy", "program": "dft", "known_error": "In our tests on 11 heavy superconductors it gave 0.4 to 3.4 times the measured transition temperatures, and typically 0.8 times."}, "notes": ["The mesh of phonons stands for a supercell 13 Å wide. The electrons' smearing of 0.4 eV, with which the phonons were calculated, can hide a weak charge-density wave. For the sums over the Fermi surface, the phonons and their coupling were interpolated onto a much denser mesh.", "Our own script gets the gap at 0 K, which is Δ and not 2Δ, from the isotropic transition by Mitrović's fit, the coherence length from that gap, and the penetration depth from λ and the plasma energy, as means over directions for a crystal without defects.", "It's in PBEsol since we don't run r²SCAN's linear response with spin–orbit coupling.", "The remaining notes are on the crystal's structure and ground state.", "A real form can lie above another if it is made at high pressure or temperature. DFT can also misrank two forms, as r²SCAN puts rutile above anatase, and hcp Co above bcc."], "caution": "Some of these results are doubtful; see the notes after them.", "values": {"electron_phonon_coupling_lambda": 0.48, "lambda_by_the_element_that_moves": {"La": 0.16, "Ir": 0.22, "Ge": 0.1}, "three_lowest_branches_share_of_lambda_percent": 40, "most_strongly_coupled_share_of_the_zone_that_gives_half_of_lambda_percent": 43, "superconducting_temperature_K": 0.48, "superconducting_temperature_at_other_mu_star_K": {"0.10": 0.87, "0.16": 0.23}, "superconducting_temperature_anisotropic_K": 0.46, "superconducting_temperature_by_mcmillans_formula_K": 0.56, "superconducting_temperature_by_allen_and_dynes_formula_K": 0.57, "superconducting_gap_meV": 0.073, "london_penetration_depth_nm": 110, "coherence_length_nm": 640, "sommerfeld_coefficient_with_phonon_enhancement_mJ_per_K2_per_mol_of_formula_units": 4.2, "states_of_both_spins_at_fermi_level_per_eV_per_atom": 0.4, "plasma_energy_eV": 2.3, "root_mean_square_fermi_speed_1e6_m_per_s": 0.33, "coupling_weighted_logarithmic_mean_phonon_energy_meV": 8.4, "coupling_weighted_root_mean_square_phonon_energy_meV": 11, "lambda_times_mean_square_phonon_energy_meV2": 60, "phonon_energy_below_which_half_of_lambda_lies_meV": 8.0, "highest_phonon_energy_meV": 32}, "measured": ["Measured: superconducting temperature 1.64 K (tI12 (LaPtSi))."], "structure": {"cell": {"a": 4.373, "c": 14.241}, "sites": [["La", "4a", 0, 0, 0], ["Ir", "4a", 0, 0, 0.406], ["Ge", "4a", 0, 0, 0.5784]], "relaxed_in": "r²SCAN", "starting_structure": "a calculated one from the Materials Project"}, "ground_state": {"method": "r²SCAN", "program": "dft", "energy_above_hull_meV_per_atom": 6, "magnetic_order": "none"}, "notes_on_the_results": {"notes": ["The values aren't for the structure given, but for the one to which it relaxes again in PBEsol without spin–orbit coupling, where its volume is 2.7% smaller.", "The anisotropic transition temperature is from equations that let the gap vary over the Fermi surface, and follow the density of states away from the Fermi level. At a quarter of that temperature, the middle 90% of the states at the Fermi level have gaps of 0.054 to 0.079 meV, a spread of 37% of their mean. With a transition under 1 K, that spread is unsure, and isn't among the values.", "With an eighth of the points on the mesh for the Fermi surface, λ comes out within 1%, and the transition within 0.1 K. The full mesh's density of states is within 3% of the converged one. There were 2 runs, in which the phonons' mesh, the k-points and the Fermi surface's mesh stood for supercells of the following widths. At 12, 35 and 93 Å, the softest phonons depended much on their interpolation, and λ was 0.48. The run at 13, 39 and 95 Å gave this result. The phonons were calculated directly at none of the wavevectors that would double the primitive cell, so an instability there could be missed.", "The remaining notes are on the crystal's structure and ground state.", "The crystal lies 6 meV per atom above another structure of this formula, one built by analogy with a form of LaIrSi, in space group P2_13."]}, "run_times": {"this_property": ["PBEsol single point, 2 runs (6 atoms): 5 s (64 k-points) and 22 s (800 k-points) on 4 vCPUs (Intel Xeon).", "PBEsol relaxation (6 atoms, 288 k-points, 6 steps): 14 s on 4 vCPUs (Intel Xeon).", "PBEsol+SOC DFPT electron–phonon coupling with its ground state, Boltzmann resistivity and Eliashberg equations, 2 runs (6 atoms): 62 min (9×9×9 k-mesh, 3×3×3 q-mesh, 22×22×22 fine k- and q-mesh) and 2.2 h (243 k-points, 9-point q-mesh, 4,608-point fine k- and q-mesh) on 60 vCPUs (Intel Xeon).", "Together these used 196 vCPU-hours."]}}